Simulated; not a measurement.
{"formula": "Rb2Sn(PO4)2", "space_group": "P-3", "property": "band gap", "method": {"name": "HSE06, without phonons or spin–orbit coupling, but for the values that name the coupling", "program": "dft", "known_error": "In our tests on crystals other than halides to which it gave 4 to 6 eV, HSE06 missed 14 measured band gaps by 0.4 eV on average, nearly always too narrow, and 28 edges of absorption by as much, either way."}, "notes": ["The change that spin–orbit coupling makes to the gap is from HSE06 made self-consistent with it."], "structure": {"cell": {"a": 5.064, "c": 9.452}, "sites": [["Rb", "2d", "1/3", "2/3", 0.3574], ["Sn", "1a", 0, 0, 0], ["P", "2d", "1/3", "2/3", 0.82], ["O", "2d", "1/3", "2/3", 0.6594], ["O", "6g", 0.0715, 0.3566, 0.8733]], "relaxed_in": "r²SCAN", "starting_structure": "a calculated one from the Open Quantum Materials Database"}, "values": {"band_gap_eV": 5.85, "gap_type": "direct", "valence_top_at": "Γ", "conduction_bottom_at": "Γ", "least_direct_gap_eV": 5.85, "band_gap_with_spin_orbit_eV": 5.84, "least_direct_gap_with_spin_orbit_eV": 5.84}, "ground_state": {"method": "r²SCAN", "program": "dft", "energy_above_hull_meV_per_atom": 0, "band_gap_eV": 4.74, "band_gap_with_spin_orbit_eV": 4.73, "magnetic_order": "none"}, "notes_on_the_results": {"notes": ["The valence bands are as high at A, to within 0.01 eV."]}, "run_times": {"this_property": ["HSE06 single point (13 atoms, 32 k-points): 7 s on 16 vCPUs (AMD EPYC).", "HSE06+SOC single point (13 atoms, 32 k-points): 33 s on 16 vCPUs (AMD EPYC).", "Together these used 11 vCPU-minutes."]}}